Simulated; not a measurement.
{"formula": "Ba2Ag6ZnGa", "space_group": "R-3m", "property": "Bader charges", "method": {"name": "r²SCAN, with Bader's analysis of the density", "program": "our DFT code", "known_error": "In our tests on over 100 crystals, our DFT code's and VASP's mean charges of an element differed by 0.01 e in the median, and by about 0.3 e at most, in perchlorates, where our DFT code's match a calculation with all the electrons."}, "notes": ["A Bader charge is not an oxidation state: in a salt it's usually smaller, and in an alloy it also counts how the atoms share the space.", "Our own script averages the atoms' charges, and gives any maximum of the density on a bond between two like atoms of a non-metal or metalloid to those atoms.", "Electrons between the atoms, as in an electride, count as an atom's unless the density has a maximum there."], "structure": {"cell": {"a": 6.947, "c": 17.837}, "sites": [["Ba", "6c", 0, 0, 0.2875], ["Ag", "18h", 0.1357, 0.8643, 0.1146], ["Zn", "3a", 0, 0, 0], ["Ga", "3b", 0, 0, 0.5]], "relaxed_in": "r²SCAN", "starting_structure": "a calculated one from the Alexandria database"}, "values": {"mean_charges_e": {"Ba": 1.31, "Ag": -0.46, "Zn": 0.04, "Ga": 0.09}, "mean_basin_volumes_Å3": {"Ba": 30.0, "Ag": 25.4, "Zn": 18.5, "Ga": 17.8}}, "ground_state": {"method": "r²SCAN", "program": "our DFT code", "energy_above_hull_meV_per_atom": 62, "magnetic_order": "none"}, "run_times": {"this_property": ["Our DFT code, r²SCAN single point with Bader charges (10 atoms, 7×7×7 k-mesh): 46 s on 4 vCPUs (Intel Xeon)."]}}